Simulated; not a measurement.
{"formula": "BaGeTeO6", "space_group": "P-6c2", "property": "point defect", "of": {"defect": "La on Ba's site"}, "method": {"name": "r²SCAN supercell at one k-point, searched from several starting structures in PBEsol, relaxed in VASP, given its energies by single points in our DFT code, corrected for its size, and set against HSE06's band edges", "program": "VASP 6.6.1 for the supercells' structures, with our DFT code for their energies, our DFT code for the band edges and the permittivity, and pydefect 0.10.1 for the correction", "known_error": "Twenty donors' levels were 0.15 eV from measured ones on average, but the seven deeper than 0.1 eV were 0.4 off and the worst 1.4; formation energies were 0.5 eV off for Schottky and Frenkel pairs, nearly all in halides, and a like calculation of neutral oxygen vacancies was 0.8 eV off. All those tests but the oxygen vacancies' had VASP's energies for the supercells, and not our DFT code's. The cells weren't relaxed again in our DFT code, which would usually change the energies only slightly."}, "notes": ["Charges from +1 to −1 were calculated, in a supercell of 72 atoms whose images lie 10.2 Å apart. There, at one mean-value k-point, away from Γ, VASP relaxed eleven defect structures with PBEsol, and then, with r²SCAN, the best at each charge that the defect held. A relaxation stops, often at its first step in the second functional, once it is predicted to gain under 4 meV more in the first or 8 meV in the second, and that gain is counted. One that runs out of steps may have up to 50 meV left. The size correction (after Kumagai and Oba) uses a static permittivity of 7.7 to 9.7 by axis.", "The remaining notes are on the crystal's structure and ground state.", "The gap in r²SCAN is typically 20 to 30% too narrow, by our tests."], "caution": "Some of these results are doubtful; see the notes after them.", "values": {"host_band_gap_eV": 4.95, "stable_charges": null, "transition_levels": [{"charges": "+1/0", "above_valence_band_eV": null, "below_conduction_band_eV": null}, {"charges": "0/-1", "above_valence_band_eV": null, "below_conduction_band_eV": null}], "formation_energy_with_fermi_level_at_valence_band_top_eV": {"+1": -2.56, "0": null, "-1": 6.16}, "formation_energy_with_fermi_level_in_mid_gap_eV": -0.09, "growth_for_these_energies": {"favours_the_defect": "most", "chemical_potentials_from_elements_at_0_K_eV": {"La": -8.46, "Ba": -6.66}, "in_equilibrium_with": ["O₂ gas at 1000 K and 1 bar", "solid GeO₂ from the Materials Project", "solid La₂TeO₆ from the Materials Project", "solid La₂Te₄O₁₁ from the Materials Project"]}, "unpaired_electrons": {"+1": 0, "0": 1, "-1": 0}}, "structure": {"cell": {"a": 5.109, "c": 11.669}, "sites": [["Ba", "2b", 0, 0, 0.25], ["Ge", "2c", "1/3", "2/3", 0], ["Te", "2e", "2/3", "1/3", 0], ["O", "12l", 0.0039, 0.3885, 0.093]], "relaxed_in": "r²SCAN", "starting_structure": "a calculated one from the Open Quantum Materials Database"}, "ground_state": {"method": "r²SCAN", "program": "our DFT code", "energy_above_hull_meV_per_atom": 0, "magnetic_order": "none"}, "notes_on_the_results": {"notes": ["Aligned by the mean electrostatic potential, HSE06's valence-band top lies 0.79 eV below r²SCAN's, and its conduction-band bottom 0.33 eV above r²SCAN's, whose gap is 3.82 eV with the supercell's settings. These values leave out spin–orbit coupling, which hardly changes the ground state's gap. Unless it is said below, a deep level stays put while those edges move, so its depth changes by that edge's shift.", "The formation energies and levels are from single points in our DFT code with r²SCAN, at the same k-point, on the structures that VASP relaxed: the perfect cell's and the defect's at charges of +1, 0 and −1, and also as the trapped electron distorts it. The elements' energies are our DFT code's too, as the chemical potentials are. The structures, the spins, the orbitals that decide which states count and the relaxation that follows a capture are VASP's. So are r²SCAN's own gap and band edges above.", "The charges' crossing (+1/−1) lies 4.36 eV above the valence-band top.", "At a charge of +1, it has 6 O at 2.57 Å, where Ba had 6 O at 2.69 Å. At a charge of −1, it has 6 O at 2.13 to 2.77 Å, where Ba had 6 O at 2.69 Å, and one O atom has moved 0.8 Å towards the defect's site. At a charge of 0 the defect has the localised electron. 26% of its orbital is on one Te, with 64% in all on six O nearby. The Te's 6 bonds to O, of 1.92 to 1.97 Å, lengthen by between 0.04 and 0.23 Å.", "The following capture's numbers are only for information, and aren't settled, since the energy of one of its two charges isn't. At a charge of 0 the defect can capture a hole from the valence-band top, which frees 3.95 eV. The atoms then move, by 2.5 amu^½ Å in mass-weighted distance, and give 1.46 eV to phonons, so the emission peaks at 2.49 eV. Of that relaxation, 0.30 eV is the correction for the cell's size, mostly for the ions' polarisation beyond it. The motion and its forces are only those within the cell. By the forces that set off that motion, the phonons' mean energy is 65 meV, and so the Huang–Rhys factor is 22. That makes the band 0.73 eV wide at half its height in the cold, and 0.79 eV at 300 K. The two states' parabolas cross 1.1 eV up, which is the classical barrier to capture without light. Any error in HSE06's gap passes into these energies.", "Where La has a partly filled d or f shell, its levels are less sure, since r²SCAN misplaces such a shell. At a charge of −1 the extra electrons spread widely from each of the search's usual starting structures that settled in PBEsol, whose conduction band lies too low. So four distorted starting structures were relaxed again at a k-point where that band lies 0.55 eV higher. The lowest structure that kept those electrons localised was relaxed in r²SCAN at the usual k-point, and kept them there too.", "At a charge of 0 the electron is loosely trapped. In our tests such ones came out up to 1.1 eV deeper than in HSE06, so that charge's energy and levels aren't settled.", "These numbers aren't settled, and are only for information. The charges that came out stable are +1, 0 and −1. With the Fermi level at the valence-band top, the formation energy came out at 1.39 eV at a charge of 0. A localised carrier's energy is from an orbital of the distorted cell without it, and moves with its band edge from r²SCAN to HSE06. Counted from the valence-band top, the runs put the level (+1/0) at 3.95 eV and the level (0/−1) at 4.77 eV.", "O₂ is taken as no richer than at 1000 K and 1 bar, and all else is at 0 K. With the Fermi level less than 2.56 eV above the valence-band top its energy is below zero, so it would form until it had pushed the Fermi level back.", "Only the nearest neighbours are listed, so longer bonds may be left out. HSE06 often makes so wide a gap too narrow, by a few tenths of an eV or, in the widest, by over 2 eV, so levels may lie further from one edge or both than is given, and one just inside the true gap may be missed. The edges' error also passes into the formation energies of charged states, and of those with a shallow or localised carrier."]}, "run_times": {"this_property": ["Our DFT code, r²SCAN single point, 6 runs: from 15 s (18 atoms, 50 k-points) to 53 s (72 atoms, 1 k-point) on 4 vCPUs, summing to 3.4 min.", "Our DFT code, HSE06 single point with band energies (18 atoms, 32 k-points, bands at 1 k-point): 45 s on 16 vCPUs (AMD EPYC).", "Our DFT code, r²SCAN single point with band energies, 2 runs (18 atoms, 108 k-points): 17 s (bands at 14 k-points) and 20 s (bands at 4 k-points) on 4 vCPUs.", "Our DFT code, r²SCAN DFPT Γ-point phonons, permittivity and Born charges with their ground state (18 atoms, 50 k-points, further k-points of its own for the field's response): 74 s on 16 vCPUs (Intel Xeon).", "pydefect, finite-size charge corrections, 16 runs: 2 to 4 s each on 4 vCPUs (AMD EPYC), summing to 39 s.", "Its runs, timed or not, include those on the perfect crystal, and any on an element, but not those behind its hull of competing phases."]}}